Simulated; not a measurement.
{"formula": "MoFeNi14", "space_group": "P4/mmm", "property": "magnetic ground state among collinear orders", "method": {"name": "r²SCAN", "program": "dft", "known_error": "On metals of V to Ni other than oxides and halides in our tests, it told rightly whether a magnet has a net moment or is an antiferromagnet in 82 of 96, made strong magnets' net moments 14% too large on average, and gave moments to 13 of 22 that have no magnetic order. Its competing phases and elements may have used any of our builds. Put on one zero, their energies agreed within 0.13 meV per atom in nine of ten, but about one magnetic run in fifty ended in another state."}, "notes": ["The moments are spins alone, and a site's is that within a sphere whose radius is about 0.4 of its atom's shortest bond.", "A label such as Ni1 counts that element's sites, in the structure's order.", "Moments that are too large can reverse the polarisation's sign, as they do in iron.", "r²SCAN puts the magnetic metals Cr, Fe and Co too low in energy beside many of their compounds, so one that has been made can seem unstable, most of all where that element is among its competing phases.", "In our tests r²SCAN made most magnetic metals' net moments too large, a few by over half. A weak moment can be several times too large, and even a large one may not be real."], "caution": "Some of these results are doubtful; see the notes after them.", "structure": {"cell": {"a": 4.985, "c": 7.01}, "sites": [["Mo", "1a", 0, 0, 0], ["Fe", "1c", 0.5, 0.5, 0], ["Ni", "1b", 0, 0, 0.5], ["Ni", "1d", 0.5, 0.5, 0.5], ["Ni", "2e", 0, 0.5, 0.5], ["Ni", "2f", 0, 0.5, 0], ["Ni", "8r", 0.2515, 0.2515, 0.2534]], "relaxed_in": "r²SCAN", "starting_structure": "a calculated one from the Alexandria database"}, "values": {"magnetic_order": "ferromagnetic", "kind_of_order_is_decided_in_this_method": true, "net_moment_μB_per_formula_unit": 10.95, "magnetisation_T": 0.73, "site_moments_μB": {"Mo": 0.06, "Fe": 3.27, "Ni1": 0.89, "Ni2": 0.72, "Ni3": 0.74, "Ni4": 0.4, "Ni5": 0.57}, "spin_polarisation_at_fermi_level_percent": -75, "list_of_orders": [{"order": "parallel spins", "energy_meV_per_magnetic_atom": 0}, {"order": "spins opposed in half of the Fe–Fe pairs at 4.99 Å and all at 7.01 Å", "energy_meV_per_magnetic_atom": 18.9}, {"order": "spins opposed in 1/4 of the Fe–Fe pairs at 4.99 Å and all at 7.01 Å", "energy_meV_per_magnetic_atom": 20}, {"order": "spins opposed in none of the Fe–Fe pairs at 4.99 Å and all at 7.01 Å", "energy_meV_per_magnetic_atom": 21}, {"order": "spins opposed in all of the Fe–Fe pairs at 4.99 Å and all at 7.01 Å", "energy_meV_per_magnetic_atom": 22}]}, "ground_state": {"method": "r²SCAN", "program": "dft", "energy_above_hull_meV_per_atom": 43}, "notes_on_the_results": {"notes": ["By their coarse meshes of k-points, the list's energies can be several meV off.", "The polarisation is averaged over about 0.1 eV, and is negative since it favours the minority spin.", "This is the lowest state found from nine collinear starts. The list's distances and energies, per magnetic atom, are from rougher runs with fewer k-points, on the structure relaxed from parallel spins. With the two compared states relaxed and with the full k-points, the best other state lies 18.5 meV per magnetic atom higher. The list leaves out further states, from +27 up. The atoms that count as magnetic here are all of the Fe and 6/7 of the Ni."]}}